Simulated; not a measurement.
{"formula": "Ba2ErNbO6", "space_group": "Fm-3m", "property": "band gap under pressure", "method": {"name": "r²SCAN, from cells of slightly less and more volume with the shape and atoms relaxed, at 0 K", "program": "our DFT code", "known_error": "In our tests of r²SCAN on nine mostly stiff crystals without moments, the gap's dE/d ln V was on average 1.0 eV from the measured one and its dE/dP 7 meV per GPa, though a soft crystal's error per GPa can be many times that; none of those tests used our PAW files with 4f in the core."}, "notes": ["With 4f held in the core, the band edges are those of the other electrons, and the real crystal may have a 4f level between them.", "The remaining notes are on the crystal's structure and ground state.", "Er is calculated as trivalent, with its 4f electrons held in the core, so their moment and levels are left out. Its PAW file is pslibrary's, regenerated with an added f projector that was set by agreement with VASP.", "The gap in r²SCAN is usually too narrow, but the 4f levels that are left out, above all Pr's and Tb's, can really lie inside a wide gap, and make the real one narrower still."], "values": {"gap_slope_with_pressure_meV_per_GPa": 15.6, "gap_slope_with_log_volume_eV": -2.4, "least_direct_gap_slope_with_log_volume_eV": -2.4, "hydrostatic_bulk_modulus_GPa": 154}, "structure": {"cell": {"a": 8.419}, "sites": [["Ba", "8c", 0.25, 0.25, 0.25], ["Er", "4a", 0, 0, 0], ["Nb", "4b", 0.5, 0.5, 0.5], ["O", "24e", 0.2629, 0, 0]], "relaxed_in": "r²SCAN", "starting_structure": "a calculated one from the Materials Project"}, "ground_state": {"method": "r²SCAN", "program": "our DFT code", "energy_above_hull_meV_per_atom": 0, "band_gap_eV": 3.53, "magnetic_order_without_4f_moments": "none"}, "notes_on_the_results": {"notes": ["With 2% less and more volume (steps of 0.02 in ln V), and the shape and atoms relaxed, the pressure changes by +3.22 and −2.94 GPa, which is a bulk modulus of 154 GPa.", "The r²SCAN gap changes by +48 meV when squeezed and by −48 meV when stretched, so dE/d ln V is −2.40 eV and dE/dP is 15.6 meV per GPa.", "The gap stays direct, so the least direct gap has nearly the same slope."]}, "run_times": {"this_property": ["Our DFT code, r²SCAN relaxation in a fixed cell, 3 runs (10 atoms, 7×7×7 k-mesh): from 9 s (1 step) to 16 s (3 steps) on 4 vCPUs (AMD EPYC), summing to 40 s.", "Our DFT code, r²SCAN single point with band energies, 3 runs (10 atoms, 4×4×4 k-mesh, bands at 22 k-points): 9 to 10 s each on 4 vCPUs (AMD EPYC), summing to 28 s.", "Together these used 4.5 vCPU-minutes."]}}